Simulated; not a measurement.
{"formula": "Tl3In3GeBr8", "space_group": "R-3m", "property": "electric field gradients and quadrupole couplings", "method": {"name": "r²SCAN+rVV10", "program": "dft", "known_error": "In our tests on 74 crystals, 83 quadrupole couplings of various elements lay typically 10% from the measured ones, and within 25% four times in five, though small ones can be far off."}, "notes": ["The gradients are for atoms at rest. Vzz is the tensor's principal value of largest size. A coupling is the size of eQVzz/h, for the isotope's tabulated quadrupole moment Q (Stone, IAEA, INDC(NDS)-0833, 2021). A site's number counts its element's sites in the structure's order.", "Spin–orbit coupling is left out, which can move the gradients at and beside Tl and In. In our tests it moved some heavy elements' by next to nothing, and Bi's in Bi₂Se₃ by over half.", "We haven't compared a gradient at Tl with measurement, so the known error doesn't cover it.", "The remaining notes are on the crystal's structure and ground state.", "Without spin–orbit coupling, the gap in r²SCAN+rVV10 of a halide of Tl or Pb is typically about 10% too narrow.", "With spin–orbit coupling a gap in r²SCAN+rVV10 is usually too narrow, so it needn't be nearer the real one than the gap without."], "values": {"sites": {"Tl": {"Vzz_1e21_V_per_m2": 6.11, "asymmetry": 0.45}, "In": {"Vzz_1e21_V_per_m2": 2.34, "asymmetry": 0.4, "isotope": "115In", "quadrupole_coupling_size_MHz": 43.6, "highest_NQR_line_MHz": 7.18}, "Ge": {"Vzz_1e21_V_per_m2": 0.036, "asymmetry": 0.0, "isotope": "73Ge", "quadrupole_coupling_size_MHz": 0.171, "highest_NQR_line_MHz": 0.028}, "Br1": {"Vzz_1e21_V_per_m2": 0.121, "asymmetry": 0.0, "Vzz_axis": "along c", "isotope": "79Br", "quadrupole_coupling_size_MHz": 0.902, "highest_NQR_line_MHz": 0.451}, "Br2": {"Vzz_1e21_V_per_m2": 7.89, "asymmetry": 0.02, "Vzz_axis": "towards a neighbouring Ge", "isotope": "79Br", "quadrupole_coupling_size_MHz": 58.9, "highest_NQR_line_MHz": 29.5}}}, "structure": {"cell": {"a": 9.218, "c": 22.675}, "sites": [["Tl", "9d", 0.5, 0, 0.5], ["In", "9e", 0.5, 0, 0], ["Ge", "3a", 0, 0, 0], ["Br", "6c", 0, 0, 0.2509], ["Br", "18h", 0.1459, 0.8541, 0.0723]], "relaxed_in": "r²SCAN+rVV10", "starting_structure": "a calculated one from the Alexandria database"}, "ground_state": {"method": "r²SCAN+rVV10", "program": "dft", "energy_above_hull_meV_per_atom": 139, "magnetic_order": "none"}, "notes_on_the_results": {"notes": ["By Löwdin's projections, Br1's p orbital along the axis of Vzz holds 1.78 electrons, and the two across it 1.78 each on average; Br2's p orbital along the axis of Vzz holds 1.74 electrons, and the two across it 1.80 each on average. These counts move charge from anions to cations, so they compare only between sites with like neighbours, and to about 0.03 electron. In our tests an imbalance of under 0.2 electron followed the gradient poorly."]}, "run_times": {"this_property": ["r²SCAN+rVV10 single point with electric field gradients (15 atoms, 4×4×4 k-mesh): 44 s on 4 vCPUs (Intel Xeon).", "r²SCAN+rVV10 single point (15 atoms, 4×4×4 k-mesh): 42 s on 4 vCPUs (Intel Xeon).", "Together these used 5.7 vCPU-minutes."]}}